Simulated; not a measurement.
{"formula": "Mn2NbGa", "space_group": "P4/mmm", "property": "magnetic ground state among collinear orders", "method": {"name": "r²SCAN", "program": "dft", "known_error": "On metals of V to Ni other than oxides and halides in our tests, it told rightly whether a magnet has a net moment or is an antiferromagnet in 82 of 96, made strong magnets' net moments 14% too large on average, and gave moments to 13 of 22 that have no magnetic order. Its competing phases and elements may have used any of our builds. Put on one zero, their energies agreed within 0.13 meV per atom in nine of ten, but about one magnetic run in fifty ended in another state."}, "notes": ["The moments are spins alone, and a site's is that within a sphere whose radius is about 0.4 of its atom's shortest bond.", "The polarisation is averaged over about 0.1 eV.", "Moments that are too large can reverse the polarisation's sign, as they do in iron.", "In our tests r²SCAN made most magnetic metals' net moments too large, a few by over half. A weak moment can be several times too large, and even a large one may not be real.", "r²SCAN's large moments on Mn made several metals' volumes over 5% too large in our tests."], "caution": "Some of these results are doubtful; see the notes after them.", "structure": {"cell": {"a": 4.224, "c": 3.324}, "sites": [["Mn", "2e", 0, 0.5, 0.5], ["Nb", "1a", 0, 0, 0], ["Ga", "1c", 0.5, 0.5, 0]], "relaxed_in": "r²SCAN", "starting_structure": "a calculated one from the Alexandria database"}, "values": {"magnetic_order": "ferrimagnetic", "kind_of_order_is_decided_in_this_method": true, "net_moment_μB_per_formula_unit": 4.67, "magnetisation_T": 0.92, "site_moments_μB": {"Mn": 3.14, "Nb": -1.05, "Ga": -0.1}, "spin_polarisation_at_fermi_level_percent": 11, "list_of_orders": [{"order": "parallel spins on Mn with Nb opposed", "energy_meV_per_magnetic_atom": 0}, {"order": "spins opposed in none of the Mn–Mn pairs at 2.99 Å, half at 3.32 Å and none at 4.22 Å", "energy_meV_per_magnetic_atom": 25}, {"order": "spins opposed in none of the Mn–Mn pairs at 2.99 Å, all at 3.32 Å and none at 4.22 Å", "energy_meV_per_magnetic_atom": 47}, {"order": "spins opposed in all of the Mn–Mn pairs at 2.99 Å, none at 3.32 Å and none at 4.22 Å", "energy_meV_per_magnetic_atom": 118}]}, "ground_state": {"method": "r²SCAN", "program": "dft", "energy_above_hull_meV_per_atom": 111}, "notes_on_the_results": {"notes": ["By their coarse meshes of k-points, the list's energies can be several meV off.", "Another structure of this formula, one from the Materials Project in space group Fm-3m, lies 60 meV per atom below the crystal.", "This is the lowest state found from 11 collinear starts. The list's distances and energies, per Mn, are from rougher runs with fewer k-points, on the structure relaxed from parallel spins. With the two compared states relaxed and with the full k-points, the best other state of this shape whose large spins aren't parallel (spins opposed in none of the pairs at 2.99 Å, all at 3.32 Å and none at 4.22 Å) lies 41 meV per Mn higher. One opposed order ends in a cell of another shape, which differs from this one by a strain of up to 19%, and lies 38 meV per Mn above this state. That isn't a coupling of the spins. An order that turns over less often, as with two layers up and two down, or unevenly, as with one spin in four, lies closer to parallel spins, at +20 meV per Mn with the full k-points, but isn't counted as the best other state. The list leaves out further states, from +145 up."]}}